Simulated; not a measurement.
{"formula": "Ba4CuRe2O12", "space_group": "C2/m", "property": "electric field gradients and quadrupole couplings", "method": {"name": "r²SCAN+U (U = 3 eV on Cu)", "program": "dft", "known_error": "In our tests on 74 crystals, none a known magnet or with a U, 83 quadrupole couplings lay typically 10% from the measured ones, but small ones can be far off, and in four salts with nearly degenerate d orbitals Fe's Mössbauer splittings were mostly 1.6 to 3 times too large."}, "notes": ["The gradients are for atoms at rest. Vzz is the tensor's principal value of largest size. A coupling is the size of eQVzz/h, for the isotope's tabulated quadrupole moment Q (Stone, IAEA, INDC(NDS)-0833, 2021). A site's number counts its element's sites in the structure's order. The gradients are calculated with harder PAW data than usual, which can change the gradients at elements other than Re by about a tenth.", "Spin–orbit coupling is left out, which can move the gradients at and beside Re. In our tests it moved some heavy elements' by next to nothing, and Bi's in Bi₂Se₃ by over half.", "The gradients are those of the magnetic state, whose order, uneven filling of the orbitals or slight distortion can give a site a gradient or an asymmetry that the structure's symmetry forbids. Where it makes a site's atoms differ, the largest is given. An NQR line leaves out the hyperfine field of that order, which would split it.", "The remaining notes are on the crystal's structure and ground state.", "In our tests on ten oxides and oxychlorides of divalent Cu, the gap in r²SCAN with a U missed measured ones by 0.4 eV on average, and was from 1.0 too narrow to 0.4 too wide.", "r²SCAN+U can choose the wrong magnetic order, or give one to a crystal that really has none.", "With a U, an order of the d orbitals can distort a crystal far more than it really does."], "caution": "Some of these results are doubtful; see the notes after them.", "structure": {"cell": {"a": 10.129, "b": 5.604, "c": 9.735, "beta": 107.8}, "sites": [["Ba", "4i", 0.1322, 0, 0.3901], ["Ba", "4i", 0.2904, 0, 0.8763], ["Cu", "2a", 0, 0, 0], ["Re", "4i", 0.4254, 0, 0.2588], ["O", "4i", 0.2407, 0, 0.1349], ["O", "4i", 0.3877, 0, 0.6417], ["O", "8j", 0.0348, 0.2558, 0.8693], ["O", "8j", 0.1165, 0.2628, 0.6348]], "relaxed_in": "r²SCAN+U (U = 3 eV on Cu)", "starting_structure": "a calculated one from the Open Quantum Materials Database"}, "values": {"sites": {"Ba1": {"Vzz_1e21_V_per_m2": -2.32, "asymmetry": 0.46, "isotope": "137Ba", "quadrupole_coupling_size_MHz": 13.3, "highest_NQR_line_MHz": 6.87}, "Ba2": {"Vzz_1e21_V_per_m2": -2.79, "asymmetry": 0.91, "isotope": "137Ba", "quadrupole_coupling_size_MHz": 15.9, "highest_NQR_line_MHz": 8.98}, "Cu": {"Vzz_1e21_V_per_m2": -20.4, "asymmetry": 0.01, "isotope": "63Cu", "quadrupole_coupling_size_MHz": 109, "highest_NQR_line_MHz": 54.4}, "Re": {"Vzz_1e21_V_per_m2": -13.6, "asymmetry": 0.28, "Vzz_axis": "towards a neighbouring O", "isotope": "187Re", "quadrupole_coupling_size_MHz": 636, "highest_NQR_line_MHz": 188}, "O1": {"Vzz_1e21_V_per_m2": 3.04, "asymmetry": 0.04, "isotope": "17O", "quadrupole_coupling_size_MHz": 1.88, "highest_NQR_line_MHz": 0.564}, "O2": {"Vzz_1e21_V_per_m2": -2.01, "asymmetry": 0.79, "isotope": "17O", "quadrupole_coupling_size_MHz": 1.24, "highest_NQR_line_MHz": 0.34}, "O3": {"Vzz_1e21_V_per_m2": 6.59, "asymmetry": 0.11, "isotope": "17O", "quadrupole_coupling_size_MHz": 4.08, "highest_NQR_line_MHz": 1.22}, "O4": {"Vzz_1e21_V_per_m2": -1.29, "asymmetry": 1.0, "isotope": "17O", "quadrupole_coupling_size_MHz": 0.796, "highest_NQR_line_MHz": 0.211}}}, "ground_state": {"method": "r²SCAN+U", "program": "dft", "energy_above_hull_meV_per_atom": 0, "magnetic_order": "ferromagnetic", "kind_of_order_is_decided_in_this_method": false}, "notes_on_the_results": {"notes": ["By Löwdin's projections, Re's d orbitals hold 4.52 electrons, and dxy + dx²−y² − (dxz + dyz)/2 − dz² is 0.00, with z along the axis of Vzz. These counts move charge from anions to cations, so they compare only between sites with like neighbours, and to about 0.03 electron. A positive imbalance makes Vzz more positive, but uneven p orbitals, which aren't counted, often outweigh it.", "Where the asymmetry is near 1, Vzz's sign and axis say little.", "The remaining notes are on the crystal's structure and ground state.", "The crystal's relaxation began in space group R-3m with 19 atoms in the primitive cell, and didn't keep that symmetry.", "The magnetic order is undecided, since the lowest states are too close to rank with confidence.", "The electrons with a U may settle in several states, and this is the lowest that a search found in this cell."]}, "run_times": {"this_property": ["r²SCAN+U single point with electric field gradients (19 atoms, 160 k-points, spin-polarised, 800 eV cutoff): 73 s on 16 vCPUs (Intel Xeon).", "r²SCAN+U single point (19 atoms, 160 k-points, spin-polarised): 52 s on 16 vCPUs (Intel Xeon).", "Together these used 33 vCPU-minutes."]}}